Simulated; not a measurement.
{"formula": "C12H9N3O2S", "space_group": "P-1", "property": "spin–orbit splittings at the band edges", "method": {"name": "r²SCAN with spin–orbit coupling", "program": "dft", "known_error": "In our tests on 11 semiconductors with no atom heavier than tellurium, r²SCAN's split-off energies were typically 5% under the measured ones (in Carrier and Wei, arXiv:cond-mat/0403409), while its gaps are usually too narrow, and its spin splittings have had only one test against measurement (Sakano et al., arXiv:1205.3005)."}, "notes": ["The bands, and so the gap, were made self-consistent with spin–orbit coupling, with no atom moved.", "The crystal has an inversion, which with time reversal keeps every level twofold, so no band's spins are split.", "Coordinates of k are in the reciprocal axes of the conventional cell.", "The remaining notes are on the crystal's structure and ground state.", "In a crystal of molecules, the gap in r²SCAN+rVV10 was typically 35 to 45% narrower than by G₀W₀ in our tests."], "structure": {"cell": {"a": 7.618, "b": 7.932, "c": 10.105, "alpha": 89.68, "beta": 68.98, "gamma": 73.73}, "sites": [["C", "2i", 0.0151, 0.2647, 0.4387], ["C", "2i", 0.0353, 0.1951, 0.5644], ["C", "2i", 0.1126, 0.7231, 0.3039], ["C", "2i", 0.1664, 0.1889, 0.3046], ["C", "2i", 0.1996, 0.0507, 0.5544], ["C", "2i", 0.2424, 0.599, 0.8814], ["C", "2i", 0.2595, 0.3387, 0.9574], ["C", "2i", 0.2686, 0.5838, 0.302], ["C", "2i", 0.278, 0.5269, 0.4317], ["C", "2i", 0.2896, 0.2033, 0.0545], ["C", "2i", 0.3233, 0.0465, 0.2976], ["C", "2i", 0.3391, 0.9781, 0.4231], ["H", "2i", 0.1, 0.7709, 0.2058], ["H", "2i", 0.1825, 0.5249, 0.7024], ["H", "2i", 0.212, -0.0015, 0.651], ["H", "2i", 0.2761, 0.0803, 0.0164], ["H", "2i", 0.3815, 0.5152, 0.2026], ["H", "2i", 0.4009, 0.4164, 0.4319], ["H", "2i", 0.4368, 0.1827, 0.0579], ["H", "2i", 0.4376, 0.9863, 0.1964], ["H", "2i", 0.4658, 0.8671, 0.4135], ["O", "2i", 0.1426, 0.2708, 0.1915], ["O", "2i", 0.2711, 0.5009, 0.9889], ["N", "2i", 0.1414, 0.5983, 0.5573], ["N", "2i", 0.2207, 0.4882, 0.793], ["N", "2i", 0.2281, 0.3256, 0.8414], ["S", "2i", 0.2389, 0.8074, 0.8757]], "relaxed_in": "r²SCAN+rVV10", "starting_structure": "a measured one from the Crystallography Open Database"}, "values": {"r²SCAN_gap_without_the_coupling_eV": 2.46, "r²SCAN_gap_with_the_coupling_eV": 2.46, "valence_top_at": "zone-boundary point k = (0.5, 0, 0)", "conduction_bottom_at": "zone-boundary point k = (0.5, 0, 0.5)", "valence_spin_splitting_meV": 0, "valence_spin_splitting_coefficient_α_eV_Å": 0, "conduction_spin_splitting_meV": 0, "conduction_spin_splitting_coefficient_α_eV_Å": 0}, "ground_state": {"method": "r²SCAN+rVV10", "program": "dft", "energy_above_hull_meV_per_atom": 283, "magnetic_order": "none"}, "notes_on_the_results": {"notes": ["Without the coupling, neither edge is a threefold level that lies clear of the other bands, so no split-off energy is given.", "The remaining notes are on the crystal's structure and ground state.", "Its volume ends 6% smaller than in the measured structure from which it began. The calculation leaves out thermal and zero-point expansion."]}, "run_times": {"this_property": ["r²SCAN single point, 2 runs (54 atoms): 12 s (18 k-points) and 35 s (80 k-points) on 16 vCPUs (Intel Xeon).", "r²SCAN single point with band energies, 3 runs (54 atoms, 18 k-points): from 23 s (bands at 45 k-points) to 33 s (bands at 93 k-points) on 16 vCPUs (Intel Xeon), summing to 85 s.", "r²SCAN+SOC single point with band energies (54 atoms, 18 k-points, with a search for the band edges over many further k-points): 35 s on 16 vCPUs (Intel Xeon).", "Together these used 45 vCPU-minutes."]}}